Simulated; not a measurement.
{"series": "The residual resistivity of CoSi2 (fluorite) with Ag on sites of Co", "what_changes": "their number", "about": "These values are gathered from the members' own records, and the series may have further members that aren't given here. A pair of members is compared in the methods that have both. The methods disagree on it if two put it in opposite orders, each by more than any stated margin, and it's otherwise too close to tell if one is within that margin. Signs are counted likewise. A percentage is null where the mean size is within the margin. Agreement between methods doesn't show that they're right.", "quantities": [{"quantity": "the residual resistivity, in µΩ·cm", "methods_and_checks": ["The Kubo–Greenwood formula on plane-wave DFT in VASP, with our own extrapolation from an added scattering rate η to none, in three random supercells of about 200 sites, with their atoms at rest after relaxations by a learned potential and then PBEsol. The cells' scatter leaves a value unsure by several per cent or more, in all the methods alike, so close members' order is unsure. We didn't calculate whether a crystal would hold so much disorder. We compared about 680 of our results with about 3 defects for each 100 sites, in PBEsol, with the dilute limit by another method and program, which they needn't match exactly. In hosts with ample carriers, about 530 defects with no spin gave a median of 0.99 times that limit, with four fifths between 0.78 and 1.22 times, and all between 0.3 and 2.5. Another 70 weak scatterers, whose limit is under 5 µΩ·cm, gave 0.8 to 2.3 times, and 34 that were run with spin 0.2 to 1.9. In semimetals and other hosts with few carriers, 46 gave 0.1 to 3.3 times. That leaves out the cases that we call unresolved and ten whose guests lay in another place, and no larger amount was compared. The functionals share these errors, so their spread is no bound on them. This method narrowly passed its lab check on crystals. r²SCAN (or PBEsol, for three with moments) was off by a factor of 1.32 on average, where our limit for passing is 1.35, against the measured residual resistivities of 21 crystals with 2 to 26% of vacancies or solutes. It gave 0.6 to 1.3 times the measured value, but 3.5 times for one nitride whose perfect crystal is unstable. It put in the right order all ten pairs that differ only in amount, and whose measured values differ by over 20%. None had interstitials or exchanged atoms, and none was of NiAl, TiN, Ru, Mo, Rh or Ir."], "members": [{"member": "2.9 for each 100 of all its sites, which is 9% of its Co sites", "note": "In r²SCAN, PBEsol and LDA a higher range of η moves the value by over 20%.", "r²SCAN": 9.7, "PBEsol": 8.8, "LDA": 8.4}, {"member": "5.8 for each 100 of all its sites, which is 17% of its Co sites", "r²SCAN": 13.8, "PBEsol": 14.1, "LDA": 14.6}, {"member": "12.1 for each 100 of all its sites, which is 36% of its Co sites", "r²SCAN": 42.8, "PBEsol": 41.0, "LDA": 40.4}], "agreement": {"margin": 2.0, "all methods": {"on_each_member's_sign": {"agree": 3, "disagree": 0}, "on_each_pair's_order": {"agree": 3, "disagree": 0}}, "PBEsol against r²SCAN": {"on_each_member's_sign": {"agree": 3, "disagree": 0}, "on_each_pair's_order": {"agree": 3, "disagree": 0}, "mean_difference": -0.8, "mean_absolute_difference_as_percent_of_the_mean_size": 4.5, "mean_absolute_difference_in_changes_between_members_as_percent_of_their_mean_size": 6.3}, "LDA against r²SCAN": {"on_each_member's_sign": {"agree": 3, "disagree": 0}, "on_each_pair's_order": {"agree": 3, "disagree": 0}, "mean_difference": -0.967, "mean_absolute_difference_as_percent_of_the_mean_size": 6.8, "mean_absolute_difference_in_changes_between_members_as_percent_of_their_mean_size": 9.7}}}]}